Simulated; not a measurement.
{"formula": "Ti2WCo", "space_group": "P4/mmm", "property": "relaxed structure and formation energy", "method": {"name": "r²SCAN", "program": "dft", "known_error": "On magnetic metals in our tests, it missed measured formation enthalpies by 0.08 eV per atom and volumes by 2% on average. Its competing phases and elements may have used any of our builds. Put on one zero, their energies agreed within 0.13 meV per atom in nine of ten, but about one magnetic run in fifty ended in another state."}, "notes": ["A learned potential took the relaxation's first steps, and DFT finished it. No distortion of lower symmetry was looked for, except any that an order of spins or orbitals brings, so the crystal may be unstable against one.", "The values with spin–orbit coupling rest on a further run, with no atom moved and the spins started along c. All the others leave it out.", "The hull is built from a list of measured and predicted phases of these elements, in the same method. Most of those were relaxed by a learned potential and then loosely by DFT, which in a few left the potential's cell as it was.", "In our tests the cohesive energies of 22 transition metals missed by 0.4 eV per atom on average, and a compound carries its elements' errors in proportion.", "The states at the Fermi level are averaged over about 0.1 eV.", "The formation energy is relative to ω-Ti (lower in r²SCAN than its usual form), bcc W and ferromagnetic fcc Co (lower in r²SCAN than its usual form).", "r²SCAN puts the magnetic metals Cr, Fe and Co too low in energy beside many of their compounds, so one that has been made can seem unstable, most of all where that element is among its competing phases. In our tests, the formation energies of CoSb, Co₂P, Zr₂Co, HfCo₂, FeGe, FeSi and Cr₃Si lay about 0.1 to 0.2 eV per atom above measured ones, but those of Pt's alloys with Cr or Fe (CrPt₃, FePt, FePt₃ and Fe₃Pt) lay about as far below.", "r²SCAN can give a metal moments that are too large, or that the real one lacks, and can choose the wrong order."], "caution": "Some of these results are doubtful; see the notes after them.", "values": {"formation_energy_eV_per_atom": -0.151, "energy_above_hull_meV_per_atom": 79, "cohesive_energy_eV_per_atom": 5.67, "band_gap_eV": 0.0, "states_at_fermi_level_per_eV_per_atom": 0.67, "unenhanced_sommerfeld_coefficient_mJ_per_K2_per_mol_of_atoms": 1.58, "density_g_per_cm3": 9.6, "volume_Å3_per_atom": 14.64, "magnetic_order": "antiferromagnetic", "kind_of_order_is_decided_in_this_method": false, "net_moment_μB_per_formula_unit": 0.0, "formation_energy_with_spin_orbit_eV_per_atom": -0.147, "band_gap_with_spin_orbit_eV": 0.0, "states_at_fermi_level_with_spin_orbit_per_eV_per_atom": 0.68, "dimensions_of_bonding": 3, "is_polar": false, "nearest_neighbours_Å": {"Ti–Co": 2.63, "Ti–W": 2.71}, "neighbours": {"Ti": "4 Co at 2.63 Å, 4 W at 2.71 Å and 6 Ti (1 at 2.97, 4 at 3.08 and 1 at 3.22 Å)", "W": "8 Ti at 2.71 Å, 4 W at 3.08 Å and 2 Co at 3.09 Å", "Co": "8 Ti at 2.63 Å, 4 Co at 3.08 Å and 2 W at 3.09 Å"}, "lowest_mixture_of_other_formulas": [{"formula": "TiCo", "space_group": "Pm-3m", "share_of_atoms": 0.5, "formation_energy_eV_per_atom": -0.408, "structure_is_from": "the Materials Project"}, {"formula": "TiW4", "space_group": "R-3m", "share_of_atoms": 0.312, "formation_energy_eV_per_atom": -0.085, "structure_is_from": "our own calculations"}, {"formula": "Ti", "share_of_atoms": 0.188}], "energy_above_that_mixture_meV_per_atom": 79}, "structure": {"cell": {"a": 3.078, "c": 6.183}, "sites": [["Ti", "2g", 0, 0, 0.2601], ["W", "1c", 0.5, 0.5, 0], ["Co", "1d", 0.5, 0.5, 0.5]], "relaxed_in": "r²SCAN", "before_relaxation": {"source": "a calculated one from the Alexandria database", "space_group": "P4/mmm", "cell": {"a": 3.081, "c": 6.174}, "sites": [["Ti", "2g", 0, 0, 0.2614], ["W", "1c", 0.5, 0.5, 0], ["Co", "1d", 0.5, 0.5, 0.5]]}}, "notes_on_the_results": {"notes": ["Another structure of this formula, one built by analogy with a form of Ti₂WIr, in space group Fm-3m, lies 83 meV per atom above the crystal.", "The magnetic order is undecided, since the lowest states are too close to rank with confidence."]}, "run_times": {"relaxation_and_ground_state": ["The learned potential PET-OMat, first guess at the structure, which DFT may not use (4 atoms): 6 s on 4 vCPUs (Intel Xeon).", "r²SCAN single point, 8 runs: from 6 s (4 atoms, 144 k-points, spin-polarised) to 18 s (8 atoms, 256 k-points, spin-polarised, light settings) on 4 vCPUs (AMD EPYC), summing to 92 s.", "r²SCAN single point, 3 runs (spin-polarised): from 13 s (16 atoms, 128 k-points, light settings) to 20 s (8 atoms, 1,800 k-points) on 16 vCPUs (AMD EPYC), summing to 50 s.", "r²SCAN relaxation (4 atoms, 648 k-points, spin-polarised, 5 steps): 15 s on 4 vCPUs (AMD EPYC).", "r²SCAN relaxation, 3 runs (spin-polarised, 4 steps): from 15 s (4 atoms, 3,584 k-points) to 42 s (8 atoms, 1,800 k-points) on 16 vCPUs (AMD EPYC), summing to 78 s.", "r²SCAN single point with band energies (8 atoms, 1,800 k-points, bands at 198 k-points, spin-polarised): 26 s on 16 vCPUs (AMD EPYC).", "r²SCAN single point with density of states (8 atoms, 200 k-points, 1,600-point k-mesh for the density of states, spin-polarised): 12 s on 16 vCPUs (AMD EPYC).", "r²SCAN+SOC single point with density of states (8 atoms, 200 k-points, 1,600-point k-mesh for the density of states): 29 s on 16 vCPUs (AMD EPYC).", "Together these used 60 vCPU-minutes."]}}